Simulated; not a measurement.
{"material": "amorphous B₆₃Si₂₀Mg₁₇ oxide", "nominal_atomic_percent": {"B": 25.05, "Mg": 6.76, "O": 60.24, "Si": 7.95}, "how_its_cells_were_made": "The learned potential PET-MAD-S 1.6 cooled 6 melts of about 101 atoms (starting temperature 2900 to 4400 K) at 80 to 120 K/ps, with its pressure corrected to DFT's, to 45% of their starting temperature, and then to 300 K in a few ps. VASP, in r²SCAN+rVV10 without spin, then relaxed each glass's atoms and volume at 0 K. Springs kept the hot anions from pairing. So fast a quench leaves more disorder than a real glass has, and the composition may really crystallise or unmix.", "caution": "Some of these results are doubtful; see the notes after them.", "cell": "Number 3 of 6. One cell's values scatter about the glass's.", "atoms_in_the_cell": {"B": 26, "Mg": 7, "O": 62, "Si": 8}, "structure": {"method": "A learned potential's quench, last relaxed in r²SCAN+rVV10 by our DFT code.", "cubic_cell_side_angstrom": 11.219, "positions_angstrom": {"B": [[3.74, 7.09, 9.28], [9.44, 9.66, 5.06], [10.51, 5.04, 8.4], [0.43, 10.44, 9.08], [4.56, 4.89, 1.59], [6.1, 4.64, 4.6], [4.8, 3.09, 5.66], [1.43, 10.18, 0.08], [8.11, 5.47, 8.34], [8.75, 5.29, 2.41], [9.19, 11.18, 9.38], [11.18, 1.84, 7.12], [2.49, 6.2, 2.33], [6.41, 2.31, 4.02], [5.04, 1.44, 10.43], [6.63, 6.19, 1.35], [5.67, 0.19, 8.21], [5.82, 5.97, 8.56], [1.85, 2.65, 2.37], [2.72, 9.87, 5.89], [11.1, 10.74, 6.62], [6.56, 2.17, 7.12], [8.89, 1.66, 7.81], [6.82, 5.97, 6.42], [5.22, 9.06, 8.95], [2.61, 10.22, 2.38]], "Mg": [[7.2, 0.29, 0.6], [9.62, 10.14, 0.45], [1.39, 7.96, 4.4], [2.92, 4.56, 4.15], [0.83, 8.22, 1.7], [4.52, 10.91, 1.15], [3.44, 1.11, 4.38]], "O": [[9.28, 5.21, 8.96], [0.3, 9.74, 0.66], [1.51, 10.46, 9.94], [8.05, 5.8, 7.0], [7.9, 5.72, 1.45], [9.73, 1.8, 3.54], [8.54, 0.28, 10.48], [3.9, 2.16, 10.15], [2.29, 4.24, 10.67], [7.86, 2.47, 7.45], [10.37, 10.46, 9.59], [10.64, 4.77, 7.07], [10.14, 2.25, 7.9], [6.24, 7.22, 0.59], [7.13, 1.29, 3.51], [2.45, 6.67, 9.43], [9.41, 4.1, 2.24], [5.72, 0.8, 9.44], [10.97, 6.55, 5.23], [10.9, 7.95, 3.17], [5.82, 3.21, 6.67], [6.33, 8.68, 9.62], [0.37, 5.15, 9.21], [1.88, 9.33, 3.01], [2.72, 4.38, 8.13], [10.98, 0.81, 6.22], [6.7, 5.75, 5.07], [10.73, 3.96, 4.54], [5.24, 10.13, 8.09], [2.56, 2.35, 1.22], [4.01, 8.4, 9.05], [5.74, 6.28, 7.21], [3.48, 2.77, 6.11], [2.45, 2.66, 3.58], [6.06, 9.87, 0.71], [0.51, 2.95, 2.24], [5.63, 5.56, 2.09], [5.47, 1.27, 0.49], [8.68, 11.19, 1.9], [4.65, 3.99, 0.59], [2.99, 11.09, 5.79], [8.85, 10.77, 4.55], [2.11, 6.89, 1.28], [10.56, 9.71, 5.89], [8.96, 8.39, 4.82], [2.58, 10.31, 0.87], [3.34, 5.03, 2.21], [4.76, 4.38, 4.9], [6.96, 5.45, 9.09], [6.07, 0.89, 7.12], [6.84, 3.63, 3.99], [8.4, 8.73, 0.12], [4.74, 6.14, 9.35], [0.63, 10.46, 7.74], [8.99, 6.07, 3.51], [5.21, 2.04, 4.66], [2.14, 6.32, 3.65], [1.16, 2.44, 7.24], [2.36, 8.66, 5.92], [1.66, 4.62, 5.77], [8.78, 0.33, 8.11], [3.56, 11.07, 2.85]], "Si": [[3.32, 3.18, 0.07], [0.04, 5.01, 5.63], [9.88, 7.23, 4.14], [6.84, 8.62, 11.21], [8.63, 0.62, 3.35], [1.97, 5.13, 9.38], [10.4, 3.2, 3.15], [2.28, 3.52, 6.87]]}}, "density": {"method": "The volume that VASP's r²SCAN+rVV10 gave after the learned potential's quench.", "known_error": "It was 4% from the measured density (root mean square) in 45 oxide glasses and dense films.", "g_per_cm3": 1.96}, "thermal_conductivity": {"method": "Calculated by the harmonic theory of Allen and Feldman, in r²SCAN+rVV10 without spin, by our plane-wave PAW DFT code. That relaxed the cell's atoms again at its volume, to 0.003 eV/Å, and found its force constants by perturbation theory, at 500 eV and Γ. They were interpolated to 4×4×4 wavevectors, with the long-ranged forces of the Born charges. A mode's diffusivity sums its couplings to the others by the heat flux, and we gave that sum's delta function a Gaussian's standard deviation of 1.7 meV, which is four spacings of the lower half of the modes. The modes have Bose–Einstein statistics, and the structure is frozen at every temperature. Anharmonicity, the long free paths of sound waves, any electrons' heat and a film's interfaces are left out.", "known_error": "It usually reads low, and it failed its check on films. For about 55 bulk oxide glasses at room temperature, it gave a median 0.8 of the measured value, and 0.65 to 1.1 for eight in ten. About a quarter of those were measured as diffusivities, which we multiplied by our own heat capacities. For 19 oxide and nitride films the median was 0.8 too, but that range was 0.5 to 1.6, and it predicted the changes between one laboratory's films no better than assuming none. In–Zn and In–Ga–Zn oxides read 0.45 to 0.75, and no oxide of Hf or Zr could be checked. Other temperatures are nearly unchecked, and the cold values can be much lower still, as Si₃N₄'s was at 100 K.", "at_300_k_w_per_m_k": 0.652, "along_x_y_and_z_at_300_k_w_per_m_k": [0.788, 0.591, 0.577], "by_temperature_w_per_m_k": {"100 K": 0.339, "150 K": 0.453, "200 K": 0.537, "250 K": 0.601, "300 K": 0.652, "400 K": 0.729, "500 K": 0.784, "600 K": 0.823}}, "dielectric_response": {"method": "Perturbation theory in r²SCAN+rVV10 by our DFT code, on a shifted 2×2×2 mesh, with the ions' part from the harmonic modes at Γ. One soft mode can dominate that part in a cell.", "known_error": "These weren't themselves checked against measurements. In 356 oxide cells both constants were a median 2% above those of a method in VASP, whose static constant erred by about 25% against measured oxides. That one was 1.6 to 1.8 times too high for five of nine films with much La or Zr, and only 0.4 to 0.6 of the four highest measured constants, those of Nb₂O₅, SrTa₂O₆, LaLuO₃ and a bismuth borate.", "electronic_dielectric_constant": 2.13, "static_dielectric_constant": 3.78, "mean_born_charges_e": {"B": 2.14, "Mg": 1.94, "O": -1.54, "Si": 3.25}}, "notes_on_the_results": {"caution": ["In this cell, as last relaxed in r²SCAN+rVV10 by our DFT code, boron has only two neighbours within 2 Å at 1 of 26 sites. The learned potential's fast quench often leaves such atoms, which a real glass needn't have. In r²SCAN+rVV10, cells with them typically have a harmonic mode at 1,800 to 2,100 cm⁻¹, which cells without them lack."]}, "run_times": ["r²SCAN+rVV10 relaxation, perturbation theory with a field and Allen–Feldman sums in our DFT code (103 atoms): 423 s on 16 vCPUs (AMD EPYC)."]}